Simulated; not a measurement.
{"formula": "K2IrTe3O12", "space_group": "C2/m", "property": "Mössbauer parameters", "of": {"nucleus": "193Ir"}, "method": {"name": "r²SCAN", "program": "dft", "known_error": "These runs use the DFT code's usual PAW data, as the ground state did."}, "notes": ["The hyperfine field rests on the calculated magnetic order, leaves out its orbital and dipolar parts, which can be as large, and isn't given as a value. It has hardly been tested at this nucleus, and may be several times off.", "Spin–orbit coupling is left out, which can move the gradients at and beside Ir and Te. In our tests it moved some heavy elements' by next to nothing, and Bi's in Bi₂Se₃ by over half.", "The gradients are those of the magnetic state, whose order, uneven filling of the orbitals or slight distortion can give a site a gradient or an asymmetry that the structure's symmetry forbids.", "The gradient at Ir depends on how its open d shell is filled, which spin–orbit coupling, left out here, can change. In our tests on four salts of Fe with nearly degenerate d orbitals, the splittings were mostly 1.6 to 3 times too large.", "The remaining notes are on the crystal's structure and ground state.", "The magnetic orders were compared without spin–orbit coupling, which is strong on Ir, and can change which is lowest.", "r²SCAN can choose the wrong magnetic order, or give one to a crystal that really has none."], "caution": "The crystal's structure or ground state is in some doubt; see the notes after the results.", "structure": {"cell": {"a": 12.1, "b": 7.203, "c": 7.063, "beta": 123.39}, "sites": [["K", "4i", 0.364, 0, 0.6117], ["Ir", "2a", 0, 0, 0], ["Te", "2c", 0, 0, 0.5], ["Te", "4e", 0.25, 0.25, 0], ["O", "4i", 0.0813, 0, 0.3381], ["O", "4i", 0.3229, 0, 0.0631], ["O", "8j", 0.1213, 0.1992, 0.6825], ["O", "8j", 0.1328, 0.1969, 0.0937]], "relaxed_in": "r²SCAN", "starting_structure": "a guess, made by putting other elements into another crystal's structure, and relaxing or resizing it with learned potentials"}, "values": {"sites": {"Ir": {"isomer_shift_mm_per_s": -1.01, "quadrupole_splitting_mm_per_s": 3.82, "Vzz_1e21_V_per_m2": 22.5, "asymmetry": 0.79, "Vzz_axis": "at 47° to its shortest bond (to O)", "contact_hyperfine_field_T": null}}}, "ground_state": {"method": "r²SCAN", "program": "dft", "energy_above_hull_meV_per_atom": 0, "magnetic_order": "antiferromagnetic"}, "notes_on_the_results": {"notes": ["The parameters are for atoms at rest. Velocities are for the γ ray of 73 keV. The splitting has the sign of eQVzz, for the ground level's tabulated quadrupole moment Q of +751 mb (Stone, IAEA, INDC(NDS)-0833, 2021).", "At Ir the calculation gives a contact hyperfine field of size 38.4 T.", "By Löwdin's projections in the DFT code, Ir's d orbitals hold 6.91 electrons, and dxy + dx²−y² − (dxz + dyz)/2 − dz² is +0.43, with z along the axis of Vzz. These counts move charge from anions to cations, so they compare only between sites with like neighbours, and to about 0.03 electron. A positive imbalance makes Vzz more positive, but uneven p orbitals, which aren't counted, often outweigh it.", "The isomer shift is against Ir metal, from the density at the nucleus by a straight line that is fitted to the measured shifts of 7 sites. So few sites make the known error itself unsure, and five of them are complex ions, which we calculated in salts of our own choice.", "The remaining notes are on the crystal's structure and ground state.", "The crystal's relaxation began in space group R-3m with 18 atoms in the primitive cell, and didn't keep that symmetry.", "Without a U, the gap in r²SCAN of a compound with moments on an open d shell can be several times too narrow.", "We don't give the band gap with spin–orbit coupling, which is in doubt."]}, "run_times": {"this_property": ["r²SCAN single point with electric field gradients (36 atoms, 90 k-points, spin-polarised): 27 s on 16 vCPUs (Intel Xeon).", "r²SCAN single point (36 atoms, 90 k-points, spin-polarised): 2.2 min on 16 vCPUs (Intel Xeon).", "Together these used 42 vCPU-minutes."]}}